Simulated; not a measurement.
{"formula": "Sc4SeS2", "space_group": "R-3m", "property": "phonon spectrum", "method": {"name": "harmonic phonons by finite displacements in r²SCAN", "program": "The DFT code for the forces and phonopy 4.13 for the interpolation, with our own scripts for the force constants and sums", "known_error": "In our tests on crystals that r²SCAN makes metals without moments, the entropy at 298 K was typically 2% from the measured one and at worst 13% too low (13 crystals), the highest optical frequency at Γ, without any longitudinal shift, typically 4% and at worst 14% (14), and the zone's boundary wasn't tested."}, "notes": ["The force constants are from frozen waves at 8 distinct wavevectors, on a superlattice that is at least 14 Å across.", "The electrons are smeared by 0.15 eV, which weakens any anomaly that comes from the Fermi surface.", "The sums over the modes are given whether or not the crystal survives to each temperature, and leave out anharmonicity, thermal expansion and the electrons' part.", "The k-points can move a metal's low modes far: in our tests a denser mesh raised one by half in one metal, and made a large imaginary one real in another.", "An instability that the Fermi surface causes between the calculated wavevectors could be missed, as could a weak one to a uniform strain.", "The Debye temperature is that of a Debye spectrum with the same mean frequency, and can lie far from the usual one, which rests on the sound waves.", "The dispersion's lines are in the reciprocal axes of the conventional cell, and run from Γ up to the wave that doubles the primitive cell. A point with * is interpolated, which is least sure for the lowest branches, and can make a real mode imaginary.", "Wavevectors q are in the reciprocal axes of the conventional cell."], "values": {"has_imaginary_modes": false, "highest_frequency_cm-1": 346, "optical_frequencies_at_gamma_cm-1": [89, 89, 124, 124, 159, 162, 187, 187, 199, 199, 218, 233, 324, 330, 337, 337, 340, 340], "frequencies_at_zone_boundary_cm-1": {"q = (0, 0, 3/2)": [38, 38, 68, 68, 77, 98, 139, 139, 175, 175, 197, 203, 203, 217, 232, 325, 329, 337, 337, 340, 340], "q = (1/2, 0, 1/2)": [96, 113, 127, 141, 156, 158, 159, 167, 176, 204, 205, 207, 208, 219, 228, 314, 318, 337, 340, 344, 345], "q = (0, 1/2, 1)": [108, 117, 122, 124, 142, 165, 167, 174, 192, 195, 196, 207, 212, 212, 232, 316, 316, 338, 339, 343, 346]}, "dispersion_cm-1": {"(ζ, 0, 0)": {"ζ = 0": [0, 0, 0, 89, 89, 124, 124, 159, 162, 187, 187, 199, 199, 218, 233, 324, 330, 337, 337, 340, 340], "ζ = 3/8*": [97, 109, 119, 134, 142, 152, 159, 168, 182, 192, 194, 208, 208, 215, 225, 316, 321, 337, 340, 341, 344], "ζ = 3/4": [78, 85, 105, 120, 135, 140, 145, 163, 166, 186, 187, 197, 204, 215, 226, 324, 324, 336, 338, 339, 340], "ζ = 9/8*": [57, 58, 77, 80, 97, 116, 145, 149, 174, 176, 193, 198, 204, 217, 229, 325, 327, 337, 338, 339, 339], "ζ = 3/2": [108, 117, 122, 124, 142, 165, 167, 174, 192, 195, 196, 207, 212, 212, 232, 316, 316, 338, 339, 343, 346]}, "(ζ, ζ, 0)": {"ζ = 0": [0, 0, 0, 89, 89, 124, 124, 159, 162, 187, 187, 199, 199, 218, 233, 324, 330, 337, 337, 340, 340], "ζ = 1/6*": [82, 100, 118, 124, 131, 144, 152, 160, 168, 188, 193, 197, 207, 219, 221, 321, 325, 337, 338, 339, 340], "ζ = 1/4": [112, 119, 122, 128, 146, 146, 164, 170, 183, 187, 192, 210, 212, 222, 225, 316, 321, 339, 341, 343, 344], "ζ = 1/3*": [119, 120, 132, 134, 136, 154, 156, 172, 189, 195, 204, 206, 208, 223, 224, 315, 319, 343, 343, 343, 345], "ζ = 1/2": [108, 117, 122, 124, 142, 165, 167, 174, 192, 195, 196, 207, 212, 212, 232, 316, 316, 338, 339, 343, 346]}, "(0, 0, ζ)": {"ζ = 0": [0, 0, 0, 89, 89, 124, 124, 159, 162, 187, 187, 199, 199, 218, 233, 324, 330, 337, 337, 340, 340], "ζ = 3/8*": [12, 12, 22, 86, 86, 127, 127, 144, 175, 185, 185, 200, 200, 218, 233, 324, 330, 337, 337, 340, 340], "ζ = 3/4*": [24, 24, 44, 80, 80, 127, 132, 132, 181, 181, 186, 201, 201, 218, 233, 325, 330, 337, 337, 340, 340], "ζ = 9/8*": [34, 34, 64, 72, 72, 110, 137, 137, 177, 177, 194, 203, 203, 218, 233, 325, 329, 337, 337, 340, 340], "ζ = 3/2": [38, 38, 68, 68, 77, 98, 139, 139, 175, 175, 197, 203, 203, 217, 232, 325, 329, 337, 337, 340, 340]}}, "density_of_states": {"bin_width_cm-1": 20, "percent_of_modes": [0, 0, 1, 1, 3, 8, 9, 9, 9, 12, 12, 6, 0, 0, 0, 5, 16, 8]}, "mean_frequency_cm-1": 212, "mean_frequency_by_element_cm-1": {"Sc": 189, "Se": 158, "S": 284}, "debye_temperature_of_the_mean_frequency_K": 406, "widest_gap_cm-1": 81, "branch_groups": [{"branches": 15, "range_cm-1": [0, 233], "kinetic_energy_percent": {"Sc": 70, "Se": 20, "S": 10}}, {"branches": 6, "range_cm-1": [314, 346], "kinetic_energy_percent": {"S": 74, "Sc": 25}}], "zero_point_energy_meV_per_atom": 39.4, "vibrational_free_energy_meV_per_atom": {"50 K": 39, "100 K": 37, "200 K": 23, "298 K": -1, "600 K": -117, "1000 K": -329}, "vibrational_entropy_J_per_K_mol_atoms": {"50 K": 1.7, "100 K": 7.5, "200 K": 19.2, "298 K": 27.8, "600 K": 44.4, "1000 K": 56.9}, "isochoric_heat_capacity_J_per_K_mol_atoms": {"50 K": 4.5, "100 K": 12.8, "200 K": 20.3, "298 K": 22.6, "600 K": 24.3, "1000 K": 24.7}, "isochoric_specific_heat_at_298_K_J_per_g_K": 0.491, "mean_on_site_force_constant_N_per_m": {"Sc": 107, "Se": 127, "S": 167}, "rms_displacement_along_one_axis_at_298_K_Å": {"Sc": 0.087, "Se": 0.077, "S": 0.08}, "rms_displacement_along_one_axis_at_0_K_Å": {"Sc": 0.048, "Se": 0.039, "S": 0.048}, "rms_displacement_by_axis_at_298_K_Å": {"Sc": {"c": 0.083, "perpendicular to c": 0.089}, "Se": {"c": 0.076, "perpendicular to c": 0.078}, "S": {"c": 0.085, "perpendicular to c": 0.078}}}, "structure": {"cell": {"a": 3.664, "c": 35.756}, "sites": [["Sc", "6c", 0, 0, 0.1302], ["Sc", "6c", 0, 0, 0.2841], ["Se", "3a", 0, 0, 0], ["S", "6c", 0, 0, 0.4223]], "relaxed_in": "r²SCAN", "starting_structure": "a calculated one from the Alexandria database"}, "ground_state": {"method": "r²SCAN", "program": "dft", "energy_above_hull_meV_per_atom": 33, "magnetic_order": "none"}, "notes_on_the_results": {"notes": ["The zone's boundary is listed only where a wave doubles the cell. The softest mode there has 49% of its kinetic energy on Sc, 32% on Se and 19% on S, and moves the atoms mostly perpendicular to c."]}, "run_times": {"this_property": ["r²SCAN single point (7 atoms, 800 k-points): 35 s on 4 vCPUs (Intel Xeon).", "r²SCAN single point, 54 runs: from 12 s (7 atoms, 800 k-points) to 4.7 min (28 atoms, 200 k-points) on 16 vCPUs, summing to 68 min.", "phonopy, phonon spectrum and thermal properties from given force constants (7 atoms): 2 s on 4 vCPUs (Intel Xeon).", "phonopy, phonon density of states from given force constants (7 atoms): 2 s on 4 vCPUs (Intel Xeon).", "phonopy, phonon dispersion from given force constants (7 atoms): 2 s on 4 vCPUs (Intel Xeon).", "Together these used 18 vCPU-hours."]}}